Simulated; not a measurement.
{"formula": "NdNiSb2", "space_group": "P4/nmm", "property": "orbital make-up of the electronic states", "method": {"name": "r²SCAN, with Löwdin's projections of the states", "program": "our DFT code", "known_error": "In our tests on 61 crystals, our DFT code and VASP agreed within 0.05 eV on a centre and 1 point on a share nine times in ten, but another choice of orbitals often changes a share by 10 to 60% of itself, and typically moves a centre by 0.1 eV, or by 0.3 for an early metal's d and 0.7 for a metal's p."}, "notes": ["Our DFT code projects the states on free atoms' orbitals, made orthogonal by Löwdin's method, and our own script averages over energy, so counts and shares are approximate.", "A shell's centre is the mean energy of the middle 80% of its filled states, over all its element's atoms, and its marks are the means around their 10% and 90% points. Its count includes its share of the bonds, so a formally empty shell has one too.", "Energies are from the Fermi level, and states are counted down to −12 eV, or −17 for Nd 5d, Sb 5s and Sb 5p. A shell may have gaps between its marks, so its centre is a mean and needn't be a level. Weight in a distant band can pull a mark far out, and the centre too.", "Densities of states are of both spins, and are converged to about 5%, except beside narrow peaks and in dips. Those at the Fermi level are averaged over about 0.1 eV, so beside a steep edge they take in its tail.", "The rest of the states lies in shells that aren't named, such as most elements' outer s, or in no orbital, as between the atoms. Most metals' empty p shells aren't projected on, so their neighbours' counts and shares take in part of that weight.", "The d shell of Nd is wide enough to take in part of the neighbours' states, so its weight in the filled states and at the Fermi level can be too high.", "These states are calculated without spin–orbit coupling, which would split Sb 5p.", "The remaining notes are on the crystal's structure and ground state.", "Nd is calculated as trivalent, with its 4f electrons held in the core, so their moment and levels are left out. Its PAW file is pslibrary's, regenerated with an added f projector that was set by agreement with VASP.", "The ground state's values with spin–orbit coupling are our DFT code's without it, plus the changes that VASP finds in r²SCAN, since our DFT code can't add it with our PAW files that hold 4f electrons in the core."], "values": {"filled_shells": {"Nd 5d": {"electrons_per_atom": 2.3, "centre_eV": -2.61, "lower_mark_eV": null, "upper_mark_eV": -0.4}, "Ni 3d": {"electrons_per_atom": 9.0, "centre_eV": -1.75, "lower_mark_eV": -3.3, "upper_mark_eV": -0.6}, "Sb 5s": {"electrons_per_atom": 1.6, "centre_eV": -9.66, "lower_mark_eV": -11.1, "upper_mark_eV": -5.4}, "Sb 5p": {"electrons_per_atom": 3.5, "centre_eV": -3.15, "lower_mark_eV": -5.6, "upper_mark_eV": -1.0}}, "states_at_the_fermi_level_per_eV_per_atom": 0.57, "mean_states_per_eV_per_atom_in_ranges_from_the_fermi_level": {"−1.5 to 0 eV": 0.91, "−0.3 to 0 eV": 0.67, "0 to 0.3 eV": 0.41, "0 to 1.5 eV": 0.31}, "shares_at_the_fermi_level_percent": {"Ni 3d": 36, "Sb 5p": 32, "Nd 5d": 25, "Sb 5s": 3, "the rest": 4}, "states_at_the_fermi_level_per_eV_per_atom_of_its_element": {"Nd 5d": 0.57, "Ni 3d": 0.82, "Sb 5s": 0.029, "Sb 5p": 0.36}}, "structure": {"origin_choice": 2, "cell": {"a": 4.384, "c": 9.819}, "sites": [["Nd", "2c", 0.25, 0.25, 0.2423], ["Ni", "2a", 0.75, 0.25, 0], ["Sb", "2b", 0.75, 0.25, 0.5], ["Sb", "2c", 0.25, 0.25, 0.8712]], "relaxed_in": "r²SCAN", "starting_structure": "a calculated one from the Materials Project"}, "ground_state": {"method": "r²SCAN", "program": "our DFT code", "energy_above_hull_meV_per_atom": 44, "magnetic_order_without_4f_moments": "none"}, "notes_on_the_results": {"notes": ["Part of Nd 5d lies far down, among the s bands, which pull its lower mark down to −7.9 eV, so that isn't given as a value.", "Within 1.5 eV of the Fermi level the density of states, per eV and atom and averaged over about 0.1 eV, is highest (2.31) at the lower end of that range. Within 1.5 eV of the Fermi level it is lowest (0.21) at +1.30 eV."]}, "run_times": {"this_property": ["Our DFT code, r²SCAN single point with density of states (8 atoms, 256 k-points, 1,575-point k-mesh for the density of states): 16 s on 16 vCPUs (AMD EPYC)."]}}